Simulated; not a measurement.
{"formula": "Y2Pt3CuAl4", "space_group": "P-4m2", "property": "Bader charges", "method": {"name": "r²SCAN, with Bader's analysis of the density", "program": "our DFT code", "known_error": "In our tests on over 100 crystals, our DFT code's and VASP's mean charges of an element differed by 0.01 e in the median, and by about 0.3 e at most, in perchlorates, where our DFT code's match a calculation with all the electrons."}, "notes": ["Sites are numbered by element in the order of the structure's list, and are given only where an element's atoms differ by 0.05 e or more.", "A Bader charge is not an oxidation state: in a salt it's usually smaller, and in an alloy it also counts how the atoms share the space.", "Our own script averages the atoms' charges, and gives any maximum of the density on a bond between two like atoms of a non-metal or metalloid to those atoms.", "Electrons between the atoms, as in an electride, count as an atom's unless the density has a maximum there.", "The values leave out spin–orbit coupling."], "structure": {"cell": {"a": 4.178, "c": 10.365}, "sites": [["Y", "2g", 0, 0.5, 0.248], ["Pt", "1a", 0, 0, 0], ["Pt", "2g", 0, 0.5, 0.637], ["Cu", "1b", 0.5, 0.5, 0], ["Al", "1c", 0.5, 0.5, 0.5], ["Al", "1d", 0, 0, 0.5], ["Al", "2g", 0, 0.5, 0.8738]], "relaxed_in": "r²SCAN", "starting_structure": "a calculated one from the Alexandria database"}, "values": {"mean_charges_e": {"Y": 1.81, "Pt": -3.24, "Cu": -0.94, "Al": 1.77}, "charges_of_unlike_sites_e": {"Pt1": -2.69, "Pt2": -3.52, "Al1": 1.87, "Al2": 1.86, "Al3": 1.67}, "mean_basin_volumes_Å3": {"Y": 15.6, "Pt": 33.6, "Cu": 18.8, "Al": 7.5}}, "ground_state": {"method": "r²SCAN", "program": "our DFT code", "energy_above_hull_meV_per_atom": 29, "magnetic_order": "none"}, "run_times": {"this_property": ["Our DFT code, r²SCAN single point with Bader charges (10 atoms, 486 k-points): 52 s on 4 vCPUs (AMD EPYC)."]}}